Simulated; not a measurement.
{"fragment": "Si2H6", "formula": "Si2H6", "covered_by": "CO*, 4 in the cell, or 3.6 a nm²", "face": "CoSi₂(111)", "about": "Part of a network of reactions for the thermal atomic layer deposition of CoSi2 on itself. The slab was cut from the crystal at rev-vdW-DF2's lattice (a = 5.349 Å), and is 10.7 Å thick, with its lowest 50% of atoms held and Si outermost. In rev-vdW-DF2 it had the lowest surface energy of 18 endings of 9 low-index faces that aren't polar, each in its smallest cell, at chemical potentials midway between those of the film's equilibria with its two neighbouring solids. In rev-vdW-DF2's tests of this slab with Cl, CO and an adatom, a finer k-mesh than the energies' moved an energy of adsorption by up to 0.02 eV (1.6%), a wider cell (where the site was the same) by 0.01 eV (1.2%), and more held layers by 0.09 eV (7.5%), where the percentages are of those energies' mean size.", "method": "Plane-wave PAW DFT in our DFT code. rev-vdW-DF2 made the structures and vibrations, from starts that learned potentials proposed, and r²SCAN+rVV10, optB88-vdW and RPBE are single points on those structures. optB88-vdW is close kin to rev-vdW-DF2, so their agreement shows little. RPBE has no dispersion, so it binds large fragments too weakly, to the slab and to each other. A star marks what is adsorbed. Energies are electronic, with no zero-point energy unless they say so. PET-MAD ran with D3 dispersion. The slab is Co36Si72, with its lowest 54 atoms held, in a cell of 1.12 nm² by 30 Å, with a dipole correction. Its k-mesh is 2×2 shifted for structures and 3×3 shifted for energies, which are extrapolated from a Gaussian smearing of 0.2 eV. Each energy had a search for lower electronic states. rev-vdW-DF2's also tested for a magnet, and the other methods have spin only where it found one. In a bond or a structure the slab's atoms are marked (s) and the layer's (l), and z is from the slab's highest atom under the layer alone. Atoms count as bonded within 1.22 times the sum of their covalent radii plus 0.1 Å, and hollows of different stacking aren't told apart. Wavenumbers are with the slab held still, so by the reduced mass the stretch of a bond to one of its atoms is too low, by up to about half where that atom is much the lighter. The layer is held still too, so the stretch of a heavy atom's bond to one of its light atoms can be several times too low. The layer's copies are spectators, and whatever the equation names is added to them. Every structure has that same count, which stay whole on the slab but are arranged anew, and its energy is taken against the layer alone, as its own search arranged it, which needn't be the lowest way. What is added can squeeze the spectators into the rest of a small cell, which can cost more than on a wide face at this coverage. Only a metal atom that is added, bare or in a complex, may bond to spectators, and not if one of its ligands is their like. Any other bond to one counts as another species, and so as another step. Whether such a layer would form, or last at a process's temperature, isn't tested here.", "the_layer_alone_in_rev-vdW-DF2": {"copies_by_their_bonds": {"C to 1 Co": 4}}, "known_errors": ["Against 9 binding energies of H, O and small molecules on Ru, Rh and Ir, derived from measurements, the mean absolute error was 0.33 eV (29% of the mean size) in rev-vdW-DF2, 0.49 (43%) in r²SCAN+rVV10, 0.33 (29%) in optB88-vdW and 0.29 (25%) in RPBE. In rev-vdW-DF2, all of them were too strong. RPBE's error is mostly that of NH₃ and two alkanes, which it binds too weakly or not at all. In rev-vdW-DF2, 7 differences between them of over 0.2 eV (0.61 on average) were 25% off, and 100% had the right sign. So rev-vdW-DF2 missed our pass mark (0.2 eV and 25%, with differences under 50% off and 85% right in sign). Trends between faces are barely tested. No measured case had a halogen, a precursor or a large ligand, or was on Mo or a compound.", "That check is of clean faces. Among spectators only two values were checked, water's binding among O on Ru and CO's barrier to burning among O on Rh (with 0.44 of a layer, against the measured 0.5), and the mean absolute error was 0.18 eV (20% of the mean size) in rev-vdW-DF2, 0.33 (37%) in r²SCAN+rVV10, 0.18 (21%) in optB88-vdW and 0.27 (30%) in RPBE. These are too few for a pass.", "A lower arrangement may exist. A fragment that is no step's reactant has seldom had such a start.", "Of 161 random states and tops on covered faces, a search twice as long from another seed found one lower by over 0.1 eV for 29 (18%), by 1.12 eV at most, and only a higher one for 25. It found one for 1 of the 2 that had none.", "In 14 random cases with no spin in the narrower cells, VASP's r²SCAN+rVV10 gave the saddles' heights over their two ends within 0.008 eV of this program's on average (1.0% of their mean size), and 0.04 eV at worst."], "search": "The learned potential PET-MAD relaxed 56 starts, and then 32 changes to the lowest. The starts brought the free molecule down onto the layer or into a hole in it, or took its poses from the clean face, so a lower form may lie behind a barrier. Another learned potential relaxed the lowest again. DFT relaxed 4 of the proposed structures.", "reaction": "Si2H6(g) → Si2H6*", "its_energy_eV": {"covered": {"rev-vdW-DF2": -0.39, "r²SCAN+rVV10": -0.39, "optB88-vdW": -0.51, "RPBE": 0.2, "range": "0.71 eV, 191% of their mean size (0.12 eV without RPBE)", "signs": "differ, but only by RPBE's"}, "clean": {"rev-vdW-DF2": -0.35, "r²SCAN+rVV10": -0.33, "optB88-vdW": -0.43, "RPBE": 0.19}}, "rise_from_the_clean_face_eV": {"rev-vdW-DF2": -0.05, "r²SCAN+rVV10": -0.06, "optB88-vdW": -0.08, "RPBE": 0.01, "range": "0.09 eV, of values near zero (0.03 eV without RPBE)", "signs": "too near zero to tell"}, "in_rev-vdW-DF2": {"bonded": "it lies clear of the slab", "bonded_on_the_clean_face": "no bond to the slab", "bonds_to_the_slab_Å": "none, and the nearest contact is 3.05 Å", "own_bonds_Å": {"Si1–H2": 1.5, "Si1–H3": 1.49, "Si1–H4": 1.49, "Si1–Si5": 2.35, "Si5–H6": 1.5, "Si5–H7": 1.49, "Si5–H8": 1.5}, "bader_charge_e": 0.01, "bader_charges_e": {"Si1": 1.96, "H2": -0.66, "H3": -0.64, "H4": -0.64, "Si5": 1.92, "H6": -0.65, "H7": -0.64, "H8": -0.65}, "work_function_eV": {"the_layer_alone": 5.38, "with_it": 5.22}, "wavenumbers_cm-1": "36 41 57 63 75 155 199 363 374 416 600 612 804 884 896 903 917 918 2111 2119 2124 2154 2164 2171", "to_the_nearest_spectators_Å": ["Si5–O(l) 3.52", "Si1–O(l) 3.54", "Si1–O(l) 3.59"], "structure_Å": "Si1 0.00 0.00 4.11; H2 -0.42 -0.63 2.81; H3 -1.22 0.30 4.91; H4 0.84 -0.98 4.85; Si5 1.22 1.97 3.71; H6 2.45 1.67 2.92; H7 1.61 2.61 5.00; H8 0.40 2.94 2.91; O(l) 2.84 4.89 2.62; O(l) -2.76 1.62 2.61; O(l) 2.84 -1.61 2.62"}, "run_times": ["a search for a fragment's layers with the learned potential PET-MAD (144 atoms): 5,457 s on 16 vCPUs (AMD EPYC).", "anneals by molecular dynamics, and relaxations with a learned potential, and not DFT (116 atoms): 148 s on one shared H100.", "relaxations with a learned potential, and not DFT, 2 runs (116 to 124 atoms): 1 to 3 s each on one shared H100.", "rev-vdW-DF2 relaxation of a slab in our DFT code, 8 runs (116 to 124 atoms): 58 to 712 s each on 16 vCPUs (AMD EPYC, Intel Xeon).", "rev-vdW-DF2 single point on a slab in our DFT code, with a search for lower electronic states, 4 runs (116 to 124 atoms): 44 to 869 s each on 16 vCPUs (AMD EPYC, Intel Xeon).", "a search for a fragment's poses with the learned potential PET-MAD (116 atoms): 354 s on 16 vCPUs (AMD EPYC).", "a search for a fragment's poses among spectators with the learned potential PET-MAD (124 atoms): 470 s on 16 vCPUs (AMD EPYC).", "r²SCAN+rVV10 single point on a slab in our DFT code, with a search for lower electronic states, 2 runs (116 to 124 atoms): 426 to 807 s each on 16 vCPUs (AMD EPYC, Intel Xeon).", "optB88-vdW single point on a slab in our DFT code, with a search for lower electronic states, 2 runs (116 to 124 atoms): 73 to 160 s each on 16 vCPUs (AMD EPYC).", "RPBE single point on a slab in our DFT code, with a search for lower electronic states, 2 runs (116 to 124 atoms): 39 to 65 s each on 16 vCPUs (AMD EPYC).", "rev-vdW-DF2 force constants of an adsorbate by finite differences in our DFT code, 2 runs (124 atoms): 354 to 1,345 s each on 16 vCPUs (AMD EPYC, Intel Xeon)."]}